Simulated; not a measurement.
{"formula": "RbMgCl3", "space_group": "P6_3/mmc", "property": "refractive index and optical absorption", "method": {"name": "r²SCAN+rVV10 by independent particles, moved to HSE06's gap, without excitons, local fields, phonons or spin–orbit coupling", "program": "dft", "known_error": "In our tests on 54 crystals with direct gaps over 1.2 eV, it missed the refractive index measured below the gap by 3% on average, while Abbe numbers were about a quarter too high, and absorption near the edge was often only half the measured."}, "notes": ["The onsets rest on HSE06's gap, which is too narrow in such halides, and leave out excitons, which lower a real edge and so take back part of that error. In our tests on five, that gap lay from 1.5 eV under the measured edge of absorption to 0.3 above it.", "The remaining notes are on the crystal's structure and ground state.", "The gap of a halide in r²SCAN+rVV10 is typically 25 to 35% too narrow, by our tests."], "values": {"refractive_index_at_long_wavelengths": 1.67, "electronic_permittivity": 2.79, "refractive_index_at_589_nm": 1.69, "birefringence_at_long_wavelengths": 0.003, "birefringence_at_589_nm": 0.003, "abbe_number": 53, "onset_of_direct_absorption_at_1_per_μm_eV": 6.86, "onset_above_band_gap_eV": 0.42, "onset_of_direct_absorption_at_10_per_μm_eV": 7.64, "direct_absorption_at_589_nm_per_μm": 0, "efficiency_of_an_ideal_solar_cell_0.5_μm_thick_by_direct_absorption_percent": 0.0}, "structure": {"cell": {"a": 7.036, "c": 11.773}, "sites": [["Rb", "2a", 0, 0, 0], ["Rb", "2c", "1/3", "2/3", 0.25], ["Mg", "4f", "1/3", "2/3", 0.6184], ["Cl", "6g", 0.5, 0, 0], ["Cl", "6h", 0.8274, 0.6548, 0.25]], "relaxed_in": "r²SCAN+rVV10", "starting_structure": "a calculated one from the Materials Project"}, "ground_state": {"method": "r²SCAN+rVV10", "program": "dft", "energy_above_hull_meV_per_atom": 0, "magnetic_order": "none"}, "notes_on_the_results": {"notes": ["Every transition is moved up by 0.62 eV, which makes the least direct gap 6.45 eV, as in HSE06. That is also its band gap.", "The transition across r²SCAN+rVV10's least direct gap, at Γ, is forbidden or nearly so: its Kane energy 2|p|²/m is under 0.01 eV. The first transition at that point whose mean Kane energy is 1 eV or more lies 0.21 eV higher.", "Direct absorption that is under 1 per μm, but can still matter in a thick piece, begins at the least direct gap of 6.45 eV.", "Some polarisation reaches 1 per μm at 6.77 eV, and at 6.93 eV all of them do, a spread of 0.16 eV. By axis, it is first reached at 6.77 eV across c and 6.93 eV along c.", "Up to 13 eV, the mean ε₂, smoothed, has a peak of 5.4 at 10.1 eV."]}, "run_times": {"this_property": ["HSE06 single point with band energies (20 atoms, 18 k-points, bands at 2 k-points): 18 s on 16 vCPUs (AMD EPYC).", "r²SCAN+rVV10 single point with independent-particle optics, 2 runs (20 atoms, 48 k-points): 35 s (1 k-point for the optics, 58 empty bands) and 6.8 min (99 empty bands) on 4 vCPUs (AMD EPYC).", "Together these used 34 vCPU-minutes."]}}